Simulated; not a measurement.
{"formula": "Cs4HgP2S8", "space_group": "P-1", "property": "relaxed structure and formation energy", "method": {"name": "r²SCAN+rVV10", "program": "dft"}, "notes": ["A learned potential took the relaxation's first steps, and DFT finished it. No distortion of lower symmetry was looked for, except any that an order of spins or orbitals brings, so the crystal may be unstable against one.", "The values with spin–orbit coupling rest on a further run, with no atom moved. All the others leave it out.", "The hull is built from a list of measured and predicted phases of these elements, in the same method. Most of those were relaxed by a learned potential and then loosely by DFT, which in a few left the potential's cell as it was.", "A label such as Cs1 counts that element's sites, in the structure's order.", "Our list of phases has no other structure of this formula, so none was compared.", "The gap in r²SCAN+rVV10 is typically 20 to 30% too narrow, by our tests."], "structure": {"cell": {"a": 6.888, "b": 7.074, "c": 9.521, "alpha": 98.54, "beta": 92.18, "gamma": 92.1}, "sites": [["Cs", "2i", 0.1957, 0.2586, 0.4723], ["Cs", "2i", 0.3775, 0.6805, 0.1628], ["Hg", "1a", 0, 0, 0], ["P", "2i", 0.2939, 0.7854, 0.7427], ["S", "2i", 0.1276, 0.5791, 0.8117], ["S", "2i", 0.1471, 0.0509, 0.789], ["S", "2i", 0.3057, 0.7631, 0.5286], ["S", "2i", 0.4413, 0.1854, 0.1572]], "relaxed_in": "r²SCAN+rVV10", "before_relaxation": {"source": "a guess, made by putting other elements into another crystal's structure, and relaxing or resizing it with learned potentials", "space_group": "P-1", "cell": {"a": 7.021, "b": 7.198, "c": 9.661, "alpha": 98.26, "beta": 91.07, "gamma": 92.12}, "sites": [["Cs", "2i", 0.1974, 0.2602, 0.4757], ["Cs", "2i", 0.3811, 0.683, 0.1587], ["Hg", "1a", 0, 0, 0], ["P", "2i", 0.2911, 0.7846, 0.7419], ["S", "2i", 0.1282, 0.5828, 0.8127], ["S", "2i", 0.149, 0.0469, 0.7902], ["S", "2i", 0.3012, 0.7625, 0.5307], ["S", "2i", 0.4484, 0.1884, 0.1643]]}}, "values": {"formation_energy_eV_per_atom": -0.992, "energy_above_hull_meV_per_atom": 0, "cohesive_energy_eV_per_atom": 3.36, "band_gap_eV": 2.58, "gap_is_direct": true, "least_direct_gap_eV": 2.58, "density_g_per_cm3": 3.81, "volume_Å3_per_atom": 30.53, "magnetic_order": "none", "formation_energy_with_spin_orbit_eV_per_atom": -0.993, "band_gap_with_spin_orbit_eV": 2.54, "least_direct_gap_with_spin_orbit_eV": 2.54, "dimensions_of_bonding": 3, "is_polar": false, "nearest_neighbours_Å": {"P–S": 2.01, "Hg–S": 2.35, "Cs–S": 3.44}, "neighbours": {"Cs1": "9 S at 3.44 to 3.77 Å", "Cs2": "9 S at 3.50 to 4.15 Å, 1 Hg at 3.93 Å and 1 Cs at 4.16 Å [2 more S at 4.93 to 4.97 Å]", "Hg": "2 S at 2.35 Å (180° apart) [4 more S at 3.40 to 3.46 Å]", "P": "4 S at 2.01 to 2.16 Å", "S1 and S3": "1 P at 2.02 to 2.03 Å and 5 Cs at 3.44 to 3.95 Å", "S2": "1 P at 2.16 Å, 1 Hg at 2.35 Å (P–S–Hg 100°) and 4 Cs at 3.57 to 4.15 Å", "S4": "1 P at 2.01 Å and 4 Cs at 3.48 to 3.59 Å"}, "shortest_distances_of_other_pairs_Å": {"Cs–P": 3.86}, "lowest_mixture_of_other_formulas": [{"formula": "Cs3PS4", "space_group": "Pnma", "share_of_atoms": 0.533, "formation_energy_eV_per_atom": -1.246, "structure_is_from": "OQMD"}, {"formula": "Cs2P2S6", "space_group": "Immm", "share_of_atoms": 0.333, "formation_energy_eV_per_atom": -0.851, "structure_is_from": "the Materials Project"}, {"formula": "HgS", "space_group": "P3_221", "share_of_atoms": 0.133, "formation_energy_eV_per_atom": -0.242, "structure_is_from": "the Materials Project"}], "energy_above_that_mixture_meV_per_atom": -11}, "notes_on_the_results": {"notes": ["The formation energy is relative to bcc Cs, solid Hg, black P (measured enthalpies usually start from red P or else from white P, which lies higher) and orthorhombic S₈.", "The relaxed crystal is itself among the listed phases, one built by analogy with a form of Cs₄PdP₂S₈.", "No moments survive from a start with parallel spins.", "The band gap is direct, at the zone-boundary point k = (0.5, 0, −0.5). Here k is in the reciprocal axes of the conventional cell."], "on_the_method": {"known_error": "On compounds with a large volume per atom in our tests, it missed measured formation enthalpies by 0.06 eV per atom and volumes by 1.7% on average. Its competing phases and elements may have used any of our builds. Put on one zero, their energies agreed within 0.13 meV per atom in nine of ten, but about one magnetic run in fifty ended in another state."}}, "run_times": {"relaxation_and_ground_state": ["The learned potential PET-MAD, first guess at the structure, which DFT may not use (15 atoms): 9 s on 4 vCPUs (AMD EPYC).", "r²SCAN+rVV10 single point, 2 runs (15 atoms): 8 s (24 k-points, spin-polarised) and 10 s (96 k-points) on 16 vCPUs (AMD EPYC).", "r²SCAN+rVV10 single point (15 atoms, 18 k-points): 17 s on 4 vCPUs (Intel Xeon).", "r²SCAN+rVV10 relaxation (15 atoms, 24 k-points, 7 steps): 13 s on 16 vCPUs (AMD EPYC).", "r²SCAN+rVV10 single point with band energies, 2 runs (15 atoms, 24 k-points): 8 s (bands at 38 k-points) and 11 s (bands at 107 k-points) on 16 vCPUs (AMD EPYC).", "r²SCAN+rVV10+SOC single point with band energies (15 atoms, 18 k-points, bands at 12 k-points): 11 s on 16 vCPUs (AMD EPYC).", "Together these used 18 vCPU-minutes."]}}